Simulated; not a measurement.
{"formula": "Cu2HgSiSe4", "space_group": "Pmn2_1", "property": "point defect", "of": {"defect": "La on Hg's site"}, "method": {"name": "DD-RSH-CAM supercell at one k-point, with the atoms held where r²SCAN left them after a search in PBEsol, and corrected for its size", "program": "VASP 6.6.1, with our DFT code for the band gap and the permittivities, and pydefect 0.10.1 for the correction", "known_error": "Seventeen donors' levels were 0.19 eV from measured ones on average, but the six deeper than 0.1 eV were 0.4 off and the worst 1.7."}, "notes": ["Those differ slightly, which adds to the error of any difference between the runs, and can by itself fail a check.", "Charges from +1 to −1 were calculated, in a supercell of 48 atoms whose images lie 9.5 Å apart. There, at one mean-value k-point, away from Γ, VASP relaxed eight defect structures with PBEsol, and then, with r²SCAN, the best at each charge that the defect held. A relaxation stops, often at its first step in the second functional, once it is predicted to gain under 4 meV more in the first or 8 meV in the second, and that gain is counted. One that runs out of steps may have up to 50 meV left. The size correction (after Kumagai and Oba) uses a static permittivity of 11.8 to 17.4 by axis, from our DFT code's perturbation theory with r²SCAN. That functional gives this crystal a direct gap of only 0.30 eV, so the permittivity is a rough one, from a coarse k-mesh that avoids the points of high symmetry.", "Where La has a partly filled d or f shell, its levels are less sure, since its structures and spins are r²SCAN's, and a hybrid too can misplace such a shell.", "A DX centre isn't ruled out, since the search has missed that deep state of charge −1 in other such donors. Only the nearest neighbours are listed, so longer bonds may be left out.", "A shallow level's depth isn't the hybrid's own, since the model takes its mass and permittivity from the study in r²SCAN.", "The remaining notes are on the crystal's structure and ground state.", "The ground state's two gaps alone don't show whether spin–orbit coupling has inverted the bands.", "r²SCAN puts Cu's and Ag's filled d levels too high, so such a compound's gap is typically 0.6 to 1.1 eV too narrow, and can close."], "caution": "Some of these results are doubtful; see the notes after them.", "values": {"host_band_gap_eV": 1.45, "stable_charges": [1, 0], "transition_levels": [{"charges": "+1/0", "above_valence_band_eV": 1.45, "below_conduction_band_eV": 0.0, "kind": "shallow donor"}]}, "structure": {"cell": {"a": 8.035, "b": 6.81, "c": 6.589}, "sites": [["Cu", "4b", 0.2517, 0.1738, 0], ["Hg", "2a", 0, 0.6493, 0.002], ["Si", "2a", 0, 0.3214, 0.4939], ["Se", "2a", 0, 0.2886, 0.8426], ["Se", "2a", 0, 0.6492, 0.4066], ["Se", "4b", 0.2268, 0.1574, 0.3642]], "relaxed_in": "r²SCAN", "starting_structure": "a calculated one from the Materials Project"}, "ground_state": {"method": "r²SCAN", "program": "our DFT code", "energy_above_hull_meV_per_atom": 0, "magnetic_order": "none"}, "notes_on_the_results": {"notes": ["VASP then ran DD-RSH-CAM on two of the defect's structures and on the perfect cell, with the atoms held. Those are the states that were stable in r²SCAN or might become so, and the hybrid hasn't tested any other charge. The valence-band top is the perfect cell's highest level, moved by r²SCAN's step from its k-point to the true top, and the gap of 1.4 eV is DD-RSH-CAM's by our DFT code. These values leave out spin–orbit coupling, which narrows the ground state's gap by 0.02 eV. DD-RSH-CAM's share of exact exchange falls from 100% at short range to 10% at long range, which is the inverse of the crystal's electronic permittivity, and is half way between at 0.4 Å. In our tests DD-RSH-CAM gives Cu₂O its measured gap, but makes those of CuCl, CuBr and CuI 0.5 to 0.8 eV too wide.", "As the Fermi level rises through the gap, the defect's charge goes from +1 to 0. (+1/0) is shallow: no deeper state of its electron was found, and a hydrogen-like model with a calculated band mass of 0.11 free-electron masses binds it by under 0.01 eV. No negative state was found to be stable in the gap.", "Counting from the valence-band top, the study from r²SCAN's energies, in HSE06's gap of 1.0 eV, has (+1/0) shallow, under 0.01 eV from the conduction-band bottom by a hydrogen-like model.", "At a charge of +1, it has 4 Se at 2.87 to 3.01 Å, where Hg had 4 Se at 2.67 to 2.72 Å, and lies 0.7 Å off the site.", "In DD-RSH-CAM some of the charge is in a band at a charge of 0, so that state is left out.", "These further numbers aren't settled. A state at a charge of 0 isn't counted, since some of the charge is in a band. If it is counted, then by DD-RSH-CAM's own states, at +1 and 0, (+1/0) lies 0.42 eV inside the conduction band. The energy of so spread an electron depends on the cell. At its one k-point, the perfect crystal's lowest empty level lies 0.77 eV above the conduction-band bottom, and the electron gains up to 0.17 eV by exchange with itself."]}, "run_times": {"this_property": ["Our DFT code, r²SCAN DFPT permittivity and Born charges with their ground state (16 atoms, 120 k-points, further k-points of its own for the field's response): 2.0 min on 16 vCPUs (AMD EPYC).", "Our DFT code, RPA@r²SCAN dielectric matrix at one q-point with its ground state (16 atoms, 2 k-points, 1,504 empty bands, 150 eV screening cutoff): 35 s on 16 vCPUs (AMD EPYC).", "Our DFT code, DD-RSH-CAM single point (16 atoms, 54 k-points): 5.5 min on 16 vCPUs (AMD EPYC).", "Our DFT code, DD-RSH-CAM's screened stand-in single point with band energies (16 atoms, 54 k-points, bands at 1 k-point): 3.6 min on 16 vCPUs (AMD EPYC).", "Our DFT code, HSE06 single point with band energies (16 atoms, 54 k-points, bands at 1 k-point): 3.5 min on 16 vCPUs (AMD EPYC).", "Our DFT code, r²SCAN single point with band energies (16 atoms, 54 k-points, bands at 4 k-points): 27 s on 4 vCPUs (AMD EPYC).", "Our DFT code, r²SCAN DFPT permittivity and Born charges with their ground state (16 atoms, 36 k-points): 6.0 min on 16 vCPUs (AMD EPYC).", "Our DFT code, r²SCAN DFPT Γ-point phonons with their ground state (16 atoms, 36 k-points): 62 min on 16 vCPUs (AMD EPYC).", "pydefect, finite-size charge corrections, 8 runs: 2 to 3 s each on 4 vCPUs, summing to 17 s.", "Its runs, timed or not, include those on the perfect crystal, and the semilocal search for the defect's structures."]}}